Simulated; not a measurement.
{"property": "core-level binding energies and their shifts (XPS)", "surface": "bare anatase TiO₂(101)", "species": "What this step leaves on the surface.", "step": "Further dissociation, on bare anatase TiO₂(101): first SiH₃(NiPr₂) dissociates at its bond to NiPr₂; and in this step the fragment gives H to the face", "equation": "SiH₃* → SiH₂* + H*", "notation": "A star marks what is bound to the surface. NiPr₂ is diisopropylamido.", "molecules": ["SiH₃(NiPr₂), (diisopropylamino)silane (DIPAS)"], "structure_from": "r²SCAN+rVV10 in our DFT code relaxed it, after a search with a learned potential. In that functional the step's energy is +0.10 eV, where a negative one is downhill. That doesn't show that the step occurs, and the product may have lower forms.", "series": ["Core levels after a step on several surfaces: first SiH₃(NiPr₂) dissociates at its bond to NiPr₂; and in this step the fragment gives H to the face, changing the surface"], "slab": "The slab was cut from the bulk crystal, with 4 corrugated layers, of which the lowest is held. Its back is bare and relaxed. Here its cell has 96 O, 48 Ti, Si, 17 H, 6 C and N in all, on 1.16 nm², which makes 0.86 of the added species per nm².", "definition": "A binding energy is the energy that takes one electron out of that atom's core shell, with the other electrons relaxed and the nuclei held, as in the main line of an X-ray photoelectron spectrum (XPS). It counts from the clean face's vacuum level, with the substrate's own lines held where they are on the clean face, as spectra are aligned in practice. A measured spectrum counts from the sample's Fermi level, and so lies several eV lower, so it's the distances between the lines here, the substrate's included, that compare with one. A shift is this line less the other, so that a positive one is a higher binding energy. Its initial-state part is the change in the depth of the shell's Kohn–Sham level without a hole, and its final-state part is the rest, which is negative where the hole is better screened. Satellites, multiplets and vibrations are left out.", "method": "Plane-wave PAW DFT in VASP 6.6.1, in r²SCAN, HSE06 and PBEsol, all on that one structure, with a cutoff of 450 eV, real-space projectors, Gaussian smearing of 0.05 eV, the Γ point, and the Coulomb kernel cut off across the vacuum. The PAW files are O, Ti_sv, Si_GW, H, C and N_GW. Each energy is the difference of two self-consistent total energies, with and without the hole (ΔSCF). The hole is spherical and has no spin, and the rest of the core is frozen. The runs have no spin. The electron leaves the slab. Our own classical correction turns the thin slab, with a hole in every cell, into a thick solid with one hole. It treats the hole as a charge in a layered dielectric (after Komsa and Pasquarello, Phys. Rev. Lett. 110, 095505, 2013), whose permittivity is the slab's own answer to a field in r²SCAN. With a hole the bands' fillings are held, with few or no empty bands, so VASP's warnings of too few bands and of their order are expected. The energy is minimised until a step gains under 3 meV, or for at most 16 steps (twice, if those still gain over 30), in PBEsol from the ground state's orbitals, and then in each other functional from the last one's. That aims at the state which grows out of the ground state, though where the hole pulls an empty level down, electrons can drift into it. Charges are Bader's, from critic2, and count the hole's own. They're only a rough guide to a shift, since a hole makes its atom's basin swell, and the border between two atoms of one element moves easily. So a species' gain of Bader electrons overstates what the hole draws from the slab, most of all where its atom is bonded to the surface. A bond here is a distance within about 0.4 Å of the sum of two covalent radii. For H that is 0.3 Å, so a line's fragment may be named without an H that bridges to the surface.", "scale": "The calculation gives only differences, so each functional is made to match one measured line of each element, which no shift depends on: Si 2p3/2 at 107.1 eV in SiH4 gas (our estimate from the 107.3 eV that Ozaki et al., 2016 give for Si 2p, which we take for the doublet's centre); N 1s at 405.52 eV in NH3 gas (as given by Jana and Herbert, 2023); C 1s at 290.84 eV in CH4 gas (as given by Wang and Chong, 2025); Ti 2p3/2 at 453.8 eV from the Fermi level in titanium (as given by the X-Ray Data Booklet), with HSE06 made to match r²SCAN on TiCl4 gas instead; O 1s at 539.9 eV in H2O gas (as given by Ozaki et al., 2016). ", "known_errors": "Our lab check was on OH, water and small molecules on oxides, half of them on TiO₂. r²SCAN missed 14 measured shifts between two lines of one element in one sample by 0.30 eV on average, or 11% of their mean size (HSE06 by 0.31 eV and PBEsol by 0.29 eV), and by 1.1 at most, and had the right sign in 14 of the 14 of 0.2 eV or more. It missed 4 distances between lines of unlike elements by 0.34 eV on average, or 0.16% (HSE06 by 0.26 eV and PBEsol by 0.53 eV), and by 0.5 at most. That met our own marks. It had no case like this one, with such a species on this sort of substrate, so these values' errors may be larger. A transition metal's own line in a compound is less sure: r²SCAN missed 6 measured shifts of Ti, Cr, Fe and Co between gases by 0.45 eV on average, or 18% (HSE06 by 0.30 eV). The scale of Ti is set in a metallic crystal, and carries over to other materials less well. On such scales r²SCAN's binding energies of gases were off from measurements by -0.1 to +0.1 eV for Sn, -1.2 to -0.3 eV for Ti, -1.1 to -0.3 eV for Cr, +0.3 to +0.4 eV for Fe and +0.2 to +0.9 eV for Co (at most 0.3%), and no other element was tested. A distance between such a line and another element's has that error too, and shifts between like compounds should be surer. On the molecules by which we chose the PAW files, r²SCAN's shifts differed on average from those of all-electron PySCF, whose whole core relaxes, by 0.18 eV for Si (7%; 6 molecules; 0.11 eV in the final-state part alone), 0.04 eV for N (1%; 8 molecules; 0.02 eV in the final-state part alone), 0.05 eV for C (1%; 10 molecules; 0.03 eV in the final-state part alone), 0.09 eV for Ti (3%; 3 molecules; 0.10 eV in the final-state part alone) and 0.03 eV for O (2%; 8 molecules; 0.05 eV in the final-state part alone). In tests on a few insulators and semiconductors, a line moved by 0.03 eV on average and 0.16 at most with the holes twice as far apart, at the same coverage (21 holes, in PBEsol); by 0.03 eV on average and 0.10 at most with a thicker slab (9 holes, in PBEsol); by 0.01 eV on average and 0.08 at most with a finer k-mesh (15 holes, in PBEsol); by 0.03 eV on average and 0.13 at most with a cutoff of 600 eV and exact projectors (9 holes, in r²SCAN). Between our thin slabs of one compound, the distance of the substrate's own lines from each other varies by up to about 0.4 eV (0.7 in SrTiO₃). No shift of a surface species from a free molecule was checked against measurements, and such a one also has the error of the face's vacuum level. The lines are for this coverage, and include the field of the species in the other cells. In three PBEsol tests outside metals, a quarter of the coverage moved a line by 0.14 to 0.37 eV, or 14 to 27% of the species' change to the vacuum level. A line also depends on its structure: bonds 0.02 Å shorter moved one molecule's Hf 4f by 0.22 eV.", "substrate": {"about": "Its own lines are of a hole on one atom near the clean slab's middle, which is only 6 Å under its outermost atoms, moved by their initial-state shifts to the mean of that element's atoms there.", "binding_energy_eV": {"Ti 2p3/2": {"r²SCAN": 463.4, "HSE06": 463.7, "PBEsol": 462.98}, "O 1s": {"r²SCAN": 535.58, "HSE06": 535.64, "PBEsol": 535.67}}, "electronic_permittivity_in_the_slab's_middle_in_r²SCAN": 5.5, "change_of_the_vacuum_level_from_the_clean_face's_in_r²SCAN_eV": -0.56}, "lines": [{"line": "Si 2p3/2", "atom": "Si1", "which_is": "Si in SiH2, bonded to 2 H, and to 2 O of the surface", "atoms_like_it_with_itself": 1, "bond_lengths_ang": {"H": [1.47, 1.5], "surface O": [1.64, 1.65]}, "height_over_the_clean_face's_outermost_heavy_atom_ang": 0.9, "binding_energy_eV": {"r²SCAN": 107.0, "HSE06": 107.11, "PBEsol": 106.83}, "shifts": [{"from": "free SiH3(NiPr2)'s Si bonded to 3 H and N", "eV": {"r²SCAN": 0.59, "HSE06": 0.67, "PBEsol": 0.45}, "initial-state_part_in_r²SCAN_eV": 1.95, "final-state_part_in_r²SCAN_eV": -1.36}], "in_r²SCAN": {"bader_charge_without_and_with_the_hole_e": [2.94, 2.57], "species'_gain_of_bader_electrons_with_the_hole": 0.43, "correction_for_the_hole's_images_already_included_eV": 3.35}}, {"line": "N 1s", "atom": "N2", "which_is": "N in C6H14N, bonded to 2 C, and to Ti of the surface", "atoms_like_it_with_itself": 1, "bond_lengths_ang": {"C": [1.47, 1.48], "surface Ti": [1.88]}, "height_over_the_clean_face's_outermost_heavy_atom_ang": 1.4, "binding_energy_eV": {"r²SCAN": 402.64, "HSE06": 402.75, "PBEsol": 402.84}, "shifts": [{"from": "free SiH3(NiPr2)'s N bonded to 2 C and Si", "eV": {"r²SCAN": -0.99, "HSE06": -0.91, "PBEsol": -0.97}, "initial-state_part_in_r²SCAN_eV": 1.15, "final-state_part_in_r²SCAN_eV": -2.14}], "in_r²SCAN": {"bader_charge_without_and_with_the_hole_e": [-1.17, -1.16], "species'_gain_of_bader_electrons_with_the_hole": 0.47, "correction_for_the_hole's_images_already_included_eV": 3.41}}, {"line": "C 1s", "atom": "C3", "which_is": "C in C6H14N, bonded to H, N and 2 C", "atoms_like_it_with_itself": 1, "bond_lengths_ang": {"H": [1.09], "N": [1.48], "C": [1.53, 1.53]}, "height_over_the_clean_face's_outermost_heavy_atom_ang": 2.1, "binding_energy_eV": {"r²SCAN": 290.36, "HSE06": 290.43, "PBEsol": 290.44}, "shifts": [{"from": "free SiH3(NiPr2)'s C bonded to H, N and 2 C", "eV": {"r²SCAN": -0.99, "HSE06": -0.97, "PBEsol": -0.99}, "initial-state_part_in_r²SCAN_eV": 0.38, "final-state_part_in_r²SCAN_eV": -1.37}], "in_r²SCAN": {"bader_charge_without_and_with_the_hole_e": [0.38, -0.7], "species'_gain_of_bader_electrons_with_the_hole": 0.26, "correction_for_the_hole's_images_already_included_eV": 3.58}}, {"line": "C 1s", "atom": "C4", "which_is": "C in C6H14N, bonded to H, N and 2 C", "atoms_like_it_with_itself": 1, "bond_lengths_ang": {"H": [1.1], "N": [1.47], "C": [1.53, 1.54]}, "height_over_the_clean_face's_outermost_heavy_atom_ang": 2.0, "binding_energy_eV": {"r²SCAN": 290.77, "HSE06": 290.85, "PBEsol": 290.82}, "shifts": [{"from": "free SiH3(NiPr2)'s C bonded to H, N and 2 C", "eV": {"r²SCAN": -0.59, "HSE06": -0.56, "PBEsol": -0.61}, "initial-state_part_in_r²SCAN_eV": 0.82, "final-state_part_in_r²SCAN_eV": -1.41}], "in_r²SCAN": {"bader_charge_without_and_with_the_hole_e": [0.39, -0.69], "species'_gain_of_bader_electrons_with_the_hole": 0.25, "correction_for_the_hole's_images_already_included_eV": 3.56}}, {"line": "C 1s", "atom": "C5", "which_is": "C in C6H14N, bonded to 3 H and C", "atoms_like_it_with_itself": 4, "bond_lengths_ang": {"H": [1.09, 1.09, 1.09], "C": [1.53]}, "height_over_the_clean_face's_outermost_heavy_atom_ang": 2.9, "binding_energy_eV": {"r²SCAN": 289.6, "HSE06": 289.63, "PBEsol": 289.63}, "shifts": [{"from": "free SiH3(NiPr2)'s C bonded to 3 H and C", "eV": {"r²SCAN": -0.7, "HSE06": -0.68, "PBEsol": -0.7}, "initial-state_part_in_r²SCAN_eV": 0.46, "final-state_part_in_r²SCAN_eV": -1.16}], "in_r²SCAN": {"bader_charge_without_and_with_the_hole_e": [0.05, -1.11], "species'_gain_of_bader_electrons_with_the_hole": 0.21, "range_of_the_like_atoms'_initial-state_shifts_from_this_one_eV": [-0.19, 0.31], "correction_for_the_hole's_images_already_included_eV": 3.73}}, {"line": "Ti 2p3/2", "atom": "Ti6", "which_is": "surface Ti bonded to 5 O, and to N of the species", "atoms_like_it_with_itself": 1, "bond_lengths_ang": {"O": [1.95, 1.98, 1.99, 2.1, 2.18], "species N": [1.88]}, "height_over_the_clean_face's_outermost_heavy_atom_ang": -0.4, "binding_energy_eV": {"r²SCAN": 462.73, "HSE06": 462.8, "PBEsol": 462.4}, "shifts": [{"from": "the substrate's own line", "eV": {"r²SCAN": -0.67, "HSE06": -0.89, "PBEsol": -0.58}, "initial-state_part_in_r²SCAN_eV": -0.57, "final-state_part_in_r²SCAN_eV": -0.1}], "in_r²SCAN": {"bader_charge_without_and_with_the_hole_e": [2.23, 2.0], "correction_for_the_hole's_images_already_included_eV": 3.38}}, {"line": "O 1s", "atom": "O7", "which_is": "surface O bonded to 2 Ti, and to Si of the species", "atoms_like_it_with_itself": 2, "bond_lengths_ang": {"Ti": [1.98, 2.14], "species Si": [1.64]}, "height_over_the_clean_face's_outermost_heavy_atom_ang": 0.0, "binding_energy_eV": {"r²SCAN": 536.48, "HSE06": 536.54, "PBEsol": 536.51}, "shifts": [{"from": "the substrate's own line", "eV": {"r²SCAN": 0.9, "HSE06": 0.89, "PBEsol": 0.84}, "initial-state_part_in_r²SCAN_eV": 0.09, "final-state_part_in_r²SCAN_eV": 0.81}], "in_r²SCAN": {"bader_charge_without_and_with_the_hole_e": [-1.44, -0.87], "range_of_the_like_atoms'_initial-state_shifts_from_this_one_eV": [0.0, 0.06], "correction_for_the_hole's_images_already_included_eV": 3.25}}, {"line": "Ti 2p3/2", "atom": "Ti8", "which_is": "surface Ti bonded to H and 5 O", "atoms_like_it_with_itself": 1, "bond_lengths_ang": {"H": [1.7], "O": [1.92, 1.93, 1.96, 1.97, 2.14]}, "height_over_the_clean_face's_outermost_heavy_atom_ang": -0.7, "doubt": "Its energy was slow to settle, probably as electrons drifted into a level that the hole pulls down. So every functional's value may include some or all of that transfer, and a measured line may be split, or lie higher. ", "binding_energy_eV": {"r²SCAN": 462.67, "HSE06": 462.79, "PBEsol": 462.38}, "shifts": [{"from": "the substrate's own line", "eV": {"r²SCAN": -0.73, "HSE06": -0.91, "PBEsol": -0.61}, "initial-state_part_in_r²SCAN_eV": -0.73, "final-state_part_in_r²SCAN_eV": 0.0}], "in_r²SCAN": {"bader_charge_without_and_with_the_hole_e": [2.19, 1.93], "correction_for_the_hole's_images_already_included_eV": 3.28}}], "agreement_of_the_functionals": {"shifts_whose_sign_they_agree_on": 8, "shifts_whose_sign_they_disagree_on": 0, "their_mean_span": "0.13 eV, or 17% of the shifts' mean size"}, "clean_face's_top_atoms'_binding_energies_in_r²SCAN_eV": ["O bonded to 2 Ti, 0.0 Å deep: 535.58", "Ti bonded to 5 O, 0.9 Å deep: 463.26", "O bonded to 3 Ti, 0.6 Å deep: 535.92", "Ti bonded to 6 O, 1.4 Å deep: 463.46", "O bonded to 3 Ti, 1.4 Å deep: 535.66", "O bonded to 3 Ti, 2.4 Å deep: 536.18"], "structure": {"about": "In Å, with z along the outward normal. The atoms with lines are numbered, and the rest of the species and the slab's nearest atoms follow.", "cell_ang": [[11.325, 0.0, 0.0], [0.0, 10.247, 0.0], [0.0, 0.0, 27.0]], "atoms": ["Si1 0.00 0.00 0.00", "N2 -2.28 -2.79 0.49", "C3 -1.63 -3.91 1.19", "C4 -3.34 -1.98 1.10", "C5 -2.56 -4.77 2.04", "Ti6 -1.94 -2.34 -1.31", "O7 1.36 -0.36 -0.85", "Ti8 1.84 -2.31 -1.60", "H 0.06 -0.67 1.31", "H -0.02 1.49 0.21", "C -0.41 -3.47 2.01", "C -4.68 -2.71 1.28", "C -2.93 -1.29 2.40", "H -2.90 -4.26 2.94", "H -3.42 -5.12 1.46", "H -2.00 -5.65 2.36", "H -1.25 -4.56 0.40", "H -0.68 -2.83 2.84", "H 0.32 -2.96 1.38", "H 0.08 -4.36 2.41", "H -3.53 -1.17 0.38", "H -4.73 -3.25 2.22", "H -4.86 -3.44 0.49", "H -5.49 -1.97 1.28", "H -2.01 -0.72 2.28", "H -3.73 -0.61 2.71", "H -2.78 -2.01 3.20", "O -1.41 -0.39 -0.77", "H 2.00 -2.47 0.09", "O 1.85 -4.09 -2.32", "O -0.04 -2.72 -1.48", "O 3.76 -2.68 -1.57", "O 1.97 -1.11 -3.16", "Ti 1.85 0.69 -2.46", "O -1.93 -4.09 -2.23", "O -3.87 -2.62 -1.72", "O 0.01 -5.65 -0.90", "O -2.00 -1.12 -3.12", "Ti -0.05 -7.27 -1.74", "O -3.84 -5.65 -0.92", "O -5.69 -0.56 -0.88", "O -0.05 1.14 -2.49", "Ti -5.72 -2.16 -1.78", "O 1.85 -7.75 -1.56", "O -1.93 -7.75 -1.52", "Ti -0.05 -4.50 -2.33", "Ti 3.76 -4.51 -2.32", "Ti -3.83 -4.48 -2.37", "O 3.72 0.99 -2.22", "O 5.62 -4.15 -2.35", "Ti -1.92 0.65 -2.45"]}, "run_times": ["the ground state of a slab in VASP, in PBEsol and then r²SCAN and then HSE06, with its answer to a field (169 atoms): 4,818 s on 16 vCPUs (AMD EPYC).", "a core hole of a slab in VASP, in PBEsol and then r²SCAN and then HSE06, 8 runs (169 atoms): 2,508 to 4,144 s each on 16 vCPUs (AMD EPYC, Intel Xeon)."]}